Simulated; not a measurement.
{"formula": "PrRhGe3", "space_group": "I4mm", "property": "surface energy and work function", "of": {"face": "(1 0 1)", "terminations": ["half a plane of Pr, with Ge at 0.96 Å beneath it as cut", "half a plane of Pr, with Ge at 1.06 Å beneath it as cut"]}, "method": {"name": "r²SCAN on a slab", "program": "our DFT code", "known_error": "In our r²SCAN tests, work functions were 0.2 eV too low on average and up to 0.7 (37 faces of 16 crystals), and five elements' mean surface energies within 21% of measurement; compounds' are untested."}, "notes": ["The surface stress is rough: in our test on one face of a metal, it went from 0.8 to 1.9 N/m with the mesh and the thickness.", "The cut leaves half of one plane on each side, and a face that ends in a whole plane can have very different values.", "The cut breaks 24.7 Pr–Ge (3.22 to 3.44 Å), 10.3 Pr–Rh (3.42 to 3.51 Å), 4.1 Ge–Ge (2.72 Å) and 4.1 Rh–Ge (2.44 Å) bonds per nm², for the two new faces together.", "The slab's two sides differ, so its energy and stress are their means, and any pair of numbers is in the order of the terminations.", "The slab is bare and stoichiometric. A learned potential (PET-OMat) chose its cut and starting positions, from which r²SCAN relaxed it, with its middle held. A reconstruction may have been missed, and no other thickness was tried.", "The remaining notes are on the crystal's structure and ground state.", "Pr is calculated as trivalent, with its 4f electrons held in the core, so their moment and levels are left out. Its PAW file is pslibrary's, regenerated with an added f projector that was set by agreement with VASP."], "structure": {"cell": {"a": 4.418, "c": 10.046}, "sites": [["Pr", "2a", 0, 0, 0], ["Rh", "2a", 0, 0, 0.3404], ["Ge", "2a", 0, 0, 0.579], ["Ge", "4b", 0, 0.5, 0.2377]], "relaxed_in": "r²SCAN", "starting_structure": "a calculated one from the Materials Project", "slab": {"atoms": 40, "thickness_A": 16.2, "surface_cell": {"a": 5.92, "b": 8.6, "gamma": 107.7}}}, "values": {"mean_surface_energy_J_per_m2": 1.14, "work_function_eV": [3.26, 3.06], "mean_tensile_surface_stress_averaged_over_directions_N_per_m": 1.5, "outer_atoms_move_out_from_slab_middle_A": [{"Pr": -0.37}, {"Pr": -0.52}]}, "ground_state": {"method": "r²SCAN", "program": "our DFT code", "energy_above_hull_meV_per_atom": 0, "magnetic_order_without_4f_moments": "none"}, "notes_on_the_results": {"notes": ["Another cut of this face gives 1.15 J/m², as the mean of its two sides."]}, "run_times": {"this_property": ["The learned potential PET-OMat, first guess at the structure, which DFT may not use (5 atoms): 8 s on 4 vCPUs (Intel Xeon).", "The learned potential PET-OMat, screening and relaxations of candidate slabs, 3 runs (at most 112 atoms): from 31 s (1 face) to 2.4 min (12 faces) on 16 vCPUs, summing to 3.7 min.", "Our DFT code, r²SCAN relaxation in a fixed cell (30 atoms, 36 k-points, cell with vacuum, 5 steps): 2.6 min on 4 vCPUs (Intel Xeon 6975P-C).", "Our DFT code, r²SCAN single point, 3 runs: from 60 s (5 atoms, 2,340 k-points) to 3.0 min (30 atoms, 78 k-points, cell with vacuum) on 4 vCPUs (Intel Xeon), summing to 5.3 min.", "Our DFT code, r²SCAN relaxation in a fixed cell, 3 runs (cell with vacuum): from 23 s (15 atoms, 81 k-points, 6 steps) to 2.4 min (40 atoms, 35 k-points, 5 steps) on 16 vCPUs (AMD EPYC), summing to 3.6 min.", "Our DFT code, r²SCAN single point, 2 runs: 15 s (5 atoms, 13×13×13 k-mesh) and 42 s (15 atoms, 169 k-points, cell with vacuum) on 4 vCPUs (AMD EPYC).", "Our DFT code, r²SCAN single point, 3 runs: from 40 s (20 atoms, 169 k-points, cell with vacuum) to 2.1 min (40 atoms, 70 k-points, cell with vacuum) on 16 vCPUs (AMD EPYC), summing to 3.7 min.", "Together these used 3.5 vCPU-hours.", "These runs were for 4 cuts of its faces together."]}}